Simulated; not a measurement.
{"material": "amorphous SiO₂/largely crystalline HfO₂ with an oxide layer of 50% Sm and 50% Te", "family": "dipole layers between amorphous silica and largely crystalline hafnia", "design": {"dopant": "Sm", "codopant": "Te", "share": 50}, "added_cations_1e14_per_cm2": {"Sm": 3.63, "Te": 3.63}, "method": "Learned potentials made this structure. NEP89 quenched the two films, and PET-MAD relaxed them, and then, with every mass set to 25 u, melted the middle of the stack at 5000 K, held it at 3200 K for 4.5 ps, cooled it to 1400 K in 9 ps and then to 100 K, and relaxed it. r²SCAN in our DFT code at 500 eV (PAW, Γ point, dipole correction) then relaxed it for up to 12 steps, towards 0.12 eV/Å. Atoms tagged 0 stayed where the potentials put them, and those tagged 2 moved as one body. The undoped stacks' and crystalline oxides' values were calculated beforehand in our DFT code, with the same PAW files. A threshold shift is the vacuum step of a blank, which is the same stack with a layer of HfO₂, less this stack's. The learned potential is poor for open 4f shells, so it melted Y in place of Sm, and only the DFT relaxation tells the two apart. There Sm is trivalent, with its 4f electrons held in the core, so their levels are left out of the gap.", "check_against_measurements": "This method missed its check: for six elements, differences between mean shifts were 0.32 V off, where 0.25 was allowed and predicting no change gives 0.44. That supports a large change's direction, and not its size. The other quantities are unchecked. No measured shift was compared for Sm. No measured shift was compared for Te.", "limits": "There is no silicon channel, gate metal or fixed charge, and the layer was put at the interface by hand. The potentials have no explicit long-range electrostatics. PET-MAD's energies favour large dipoles more than r²SCAN's do, so it probably exaggerates differences between layers. The slab's free faces can set its gap. The melt's height is fixed by an assumed volume for each oxide, which the added thickness mostly repeats.", "note": "This is one small glass. Its step scatters from glass to glass by 0.6 to 1.2 V, depending on the layer, so only the mean of many is a prediction. A state's shares are as our DFT code divides it among the atoms, and another division would give other shares.", "caution": "Some of these results are doubtful; see the notes after them.", "zero_of_the_shifts": "The blank only adds HfO₂ to HfO₂, which should shift nothing, yet its vacuum step lies 0.26 ± 0.05 V from that of the stack with no layer, for an unknown cause. So the zero of these shifts is unsure by about that much, and those from the blank were mostly more negative than the measured ones.", "threshold_shift_of_all_cells_V": {"mean": -0.492, "standard_error": 0.078, "cells": 128, "mean_from_the_stack_with_no_layer": -0.228}, "r2SCAN": {"vacuum_step_hafnia_less_silica_eV": -1.679, "slab_gap_eV": 2.912, "highest_filled_state_shares": {"O": 0.94, "Si": 0.0, "Hf": 0.05, "Te": 0.0, "Sm": 0.01}, "lowest_empty_state_shares": {"O": 0.48, "Si": 0.01, "Hf": 0.03, "Te": 0.47, "Sm": 0.02}, "threshold_shift_V": -0.15, "largest_force_left_eV_per_angstrom": 0.118, "dopants": {"Sm": {"effective_coordination_number": 5.45, "oxygen_bond_angstrom": 2.335, "share_of_its_oxygens_on_Si": 0.48, "share_of_its_oxygens_on_Hf": 0.52}, "Te": {"effective_coordination_number": 3.1, "oxygen_bond_angstrom": 1.903, "share_of_its_oxygens_on_Si": 0.17, "share_of_its_oxygens_on_Hf": 0.5}}, "Si_O_Si_bridges": 43, "oxygens_on_one_Si": 10, "O_O_bonds": 0}, "structure_from_the_learned_potentials": {"cell_angstrom": [10.5, 10.5, 30.0], "elements": "O O Si O O Si O O O O Si Si O Si O O Si Si Si O Si O O O Si Si O O O O Si Si O O O O Si O O O O O Si O Si Si O Si O O O O Si O O O O O O O O Si O Si Si Si O O Si O O O O O Hf O O O O O O Hf Hf Hf Hf O Hf Hf O O O O O O O Hf O Hf O O O O O O Hf O Hf Hf O O Hf O Hf O O O O O Hf Hf Hf O O Hf O O O Hf O O O Hf Hf O O Hf O O O O Hf Hf O O Te O Te O O O O O Sm O Sm Sm O Te O O Sm O O O O Te", "tags": "1001110011011110011100101001010001101000000101000011000101100111111101012112212121111221111122222121122112221122212211111111222211122122121122221111111111111111111111", "positions_angstrom": [[0.823, 8.06, 13.069], [4.109, 6.675, 7.598], [1.584, 4.051, 8.122], [7.157, 0.445, 12.408], [7.423, 5.433, 11.26], [1.55, 4.04, 11.346], [2.352, 7.379, 5.845], [8.678, 5.124, 7.739], [3.777, 1.944, 10.139], [8.791, 2.967, 12.624], [1.629, 8.667, 6.566], [8.296, 6.424, 12.213], [9.35, 9.574, 12.229], [1.689, 9.42, 9.489], [5.17, 9.311, 12.274], [1.655, 8.47, 8.192], [7.398, 9.168, 8.655], [5.626, 7.74, 12.534], [8.298, 10.431, 11.379], [6.746, 4.137, 14.999], [3.836, 0.393, 6.424], [2.869, 3.189, 7.654], [0.177, 10.305, 14.479], [0.127, 3.354, 7.958], [9.884, 9.604, 15.75], [7.943, 5.652, 6.375], [7.91, 9.407, 5.555], [0.659, 8.872, 10.533], [6.96, 10.434, 7.735], [2.349, 6.727, 15.776], [5.672, 6.67, 8.018], [6.789, 10.482, 6.114], [5.194, 10.15, 5.873], [1.545, 0.536, 9.092], [5.503, 0.277, 14.515], [5.534, 3.272, 6.78], [10.378, 8.372, 11.841], [0.074, 8.82, 6.078], [6.182, 8.06, 8.714], [6.534, 6.389, 6.687], [7.602, 4.289, 5.502], [2.514, 9.981, 6.172], [3.943, 3.288, 6.424], [3.216, 9.694, 10.085], [9.007, 8.393, 6.281], [5.627, 0.266, 12.86], [3.984, 0.674, 8.029], [2.973, 6.073, 6.592], [8.116, 2.613, 7.405], [3.692, 1.853, 5.67], [0.497, 2.791, 11.289], [1.817, 4.375, 9.75], [9.042, 3.619, 8.253], [3.614, 4.779, 5.77], [7.008, 1.477, 5.469], [5.143, 6.638, 11.399], [8.846, 6.849, 5.728], [2.908, 3.387, 12.078], [7.18, 6.771, 16.128], [8.65, 8.45, 7.879], [5.913, 5.393, 8.986], [3.169, 0.695, 9.381], [9.037, 1.168, 10.695], [9.374, 2.685, 11.162], [4.238, 2.755, 11.434], [5.928, 5.363, 10.655], [8.92, 5.752, 13.536], [5.286, 3.929, 11.09], [7.038, 2.917, 6.239], [7.665, 9.564, 10.172], [1.665, 5.462, 7.344], [4.8, 1.602, 12.445], [0.408, 5.968, 24.524], [5.772, 1.785, 16.818], [8.12, 4.395, 20.199], [8.048, 7.709, 22.515], [5.327, 0.714, 22.71], [10.005, 5.213, 15.911], [8.092, 2.457, 24.47], [9.353, 9.52, 20.82], [0.402, 2.468, 24.529], [2.738, 7.645, 20.332], [8.257, 7.701, 20.396], [5.168, 5.619, 19.309], [2.238, 4.346, 20.353], [0.4, 9.47, 24.531], [6.8, 4.208, 24.097], [5.271, 9.382, 18.96], [9.055, 0.522, 18.719], [6.876, 6.309, 20.06], [6.843, 9.274, 20.247], [6.566, 1.275, 19.152], [8.048, 4.206, 22.512], [8.092, 9.454, 24.476], [5.327, 4.214, 22.707], [1.55, 7.719, 24.102], [0.077, 0.716, 22.713], [0.179, 9.539, 19.013], [2.798, 7.725, 22.515], [8.825, 2.506, 20.771], [1.502, 6.152, 20.185], [8.048, 0.705, 22.517], [5.327, 7.717, 22.709], [6.178, 3.807, 19.751], [2.726, 0.485, 20.411], [0.075, 7.718, 22.715], [4.212, 2.464, 22.996], [6.798, 7.709, 24.1], [3.714, 2.33, 20.691], [4.435, 7.542, 19.049], [1.548, 0.718, 24.105], [8.097, 5.953, 24.47], [9.463, 2.463, 22.999], [0.911, 3.455, 19.291], [5.651, 2.462, 24.524], [2.843, 9.47, 24.475], [4.054, 9.443, 20.851], [9.242, 5.969, 20.942], [4.782, 2.476, 18.81], [9.021, 6.424, 17.068], [7.652, 0.921, 17.255], [5.21, 7.477, 14.076], [3.662, 4.239, 18.959], [7.988, 0.65, 20.423], [2.798, 4.216, 22.511], [2.848, 5.969, 24.466], [2.846, 2.472, 24.473], [9.465, 5.962, 22.998], [1.232, 0.802, 19.133], [4.363, 8.7, 16.736], [1.489, 9.256, 20.583], [9.461, 9.465, 23.002], [6.797, 0.709, 24.102], [1.901, 8.35, 18.273], [5.654, 5.962, 24.521], [4.215, 5.965, 22.993], [8.669, 4.995, 18.394], [0.077, 4.213, 22.713], [6.625, 9.579, 17.523], [2.827, 0.77, 14.995], [1.553, 4.216, 24.1], [4.211, 9.466, 23.0], [5.65, 9.462, 24.528], [2.798, 0.723, 22.518], [5.708, 5.54, 15.62], [8.325, 10.114, 15.723], [2.498, 8.471, 16.402], [9.946, 7.982, 15.787], [5.597, 5.0, 17.411], [9.34, 7.874, 18.634], [0.2, 10.229, 17.01], [3.376, 2.445, 17.056], [8.885, 3.698, 14.631], [4.046, 0.503, 18.832], [0.646, 6.294, 14.184], [6.285, 8.862, 15.508], [8.856, 3.547, 9.862], [4.364, 2.014, 15.496], [0.612, 2.557, 15.097], [3.97, 5.925, 20.943], [0.382, 2.208, 17.628], [7.261, 7.664, 12.59], [8.838, 2.354, 16.623], [9.484, 7.102, 11.353], [1.118, 5.141, 12.408], [1.259, 1.244, 13.942]]}, "structure_after_r2SCAN": {"cell_angstrom": [10.5, 10.5, 30.0], "elements": "O O Si O O Si O O O O Si Si O Si O O Si Si Si O Si O O O Si Si O O O O Si Si O O O O Si O O O O O Si O Si Si O Si O O O O Si O O O O O O O O Si O Si Si Si O O Si O O O O O Hf O O O O O O Hf Hf Hf Hf O Hf Hf O O O O O O O Hf O Hf O O O O O O Hf O Hf Hf O O Hf O Hf O O O O O Hf Hf Hf O O Hf O O O Hf O O O Hf Hf O O Hf O O O O Hf Hf O O Te O Te O O O O O Sm O Sm Sm O Te O O Sm O O O O Te", "tags": "1001110011011110011100101001010001101000000101000011000101100111111101012112212121111221111122222121122112221122212211111111222211122122121122221111111111111111111111", "positions_angstrom": [[0.792, 8.048, 12.933], [4.109, 6.675, 7.598], [1.584, 4.051, 8.122], [7.077, 0.488, 12.329], [7.272, 5.407, 11.327], [1.478, 3.972, 11.272], [2.352, 7.379, 5.845], [8.678, 5.124, 7.739], [3.555, 1.995, 10.085], [8.833, 2.802, 12.517], [1.629, 8.667, 6.566], [8.096, 6.4, 12.305], [9.263, 9.612, 12.248], [1.547, 9.446, 9.461], [5.123, 9.32, 12.095], [1.655, 8.47, 8.192], [7.398, 9.168, 8.655], [5.353, 7.719, 12.435], [8.236, 10.442, 11.337], [6.568, 3.737, 14.962], [3.836, 0.393, 6.424], [2.869, 3.189, 7.654], [0.041, 10.142, 14.442], [0.127, 3.354, 7.958], [9.66, 9.409, 15.614], [7.943, 5.652, 6.375], [7.91, 9.407, 5.555], [0.428, 8.89, 10.422], [6.96, 10.434, 7.735], [2.238, 6.588, 15.718], [5.672, 6.67, 8.018], [6.789, 10.482, 6.114], [5.194, 10.15, 5.873], [1.439, 0.532, 8.947], [5.364, 0.229, 14.381], [5.534, 3.272, 6.78], [10.247, 8.382, 11.797], [0.074, 8.82, 6.078], [6.182, 8.06, 8.714], [6.534, 6.389, 6.687], [7.602, 4.289, 5.502], [2.514, 9.981, 6.172], [3.943, 3.288, 6.424], [3.033, 9.767, 10.132], [9.007, 8.393, 6.281], [5.538, 0.258, 12.73], [3.984, 0.674, 8.029], [2.973, 6.073, 6.592], [8.116, 2.613, 7.405], [3.692, 1.853, 5.67], [0.517, 2.658, 11.124], [1.826, 4.382, 9.728], [9.042, 3.619, 8.253], [3.614, 4.779, 5.77], [7.008, 1.477, 5.469], [5.0, 6.643, 11.251], [8.846, 6.849, 5.728], [2.819, 3.395, 12.089], [6.984, 6.45, 15.939], [8.65, 8.45, 7.879], [5.913, 5.393, 8.986], [3.044, 0.711, 9.312], [9.0, 1.102, 10.549], [9.389, 2.595, 11.047], [4.11, 2.756, 11.37], [5.825, 5.347, 10.623], [8.725, 5.66, 13.576], [5.159, 3.922, 11.031], [7.038, 2.917, 6.239], [7.621, 9.5, 10.19], [1.665, 5.462, 7.344], [4.708, 1.584, 12.322], [0.049, 5.617, 24.322], [5.479, 1.572, 16.694], [7.8, 4.057, 19.962], [7.69, 7.358, 22.313], [4.969, 0.362, 22.508], [9.971, 4.994, 15.889], [7.734, 2.106, 24.268], [9.015, 9.166, 20.65], [0.044, 2.117, 24.327], [2.442, 7.342, 20.114], [7.917, 7.352, 20.201], [4.829, 5.313, 19.042], [1.95, 4.059, 20.174], [0.042, 9.119, 24.329], [6.442, 3.857, 23.895], [4.978, 9.1, 18.699], [8.702, 0.143, 18.562], [6.544, 5.961, 19.826], [6.524, 8.906, 20.022], [6.203, 0.915, 18.999], [7.69, 3.855, 22.31], [7.734, 9.103, 24.274], [4.969, 3.862, 22.505], [1.192, 7.368, 23.9], [-0.281, 0.365, 22.511], [-0.141, 9.252, 18.894], [2.44, 7.374, 22.313], [8.448, 2.163, 20.568], [1.206, 5.853, 19.95], [7.69, 0.354, 22.315], [4.969, 7.366, 22.507], [5.871, 3.496, 19.41], [2.421, 0.151, 20.238], [-0.283, 7.367, 22.513], [3.854, 2.113, 22.794], [6.44, 7.358, 23.898], [3.416, 1.999, 20.525], [4.148, 7.241, 18.833], [1.19, 0.367, 23.903], [7.739, 5.602, 24.268], [9.105, 2.112, 22.797], [0.587, 3.161, 19.194], [5.293, 2.111, 24.322], [2.485, 9.119, 24.273], [3.746, 9.104, 20.649], [8.901, 5.613, 20.737], [4.455, 2.135, 18.628], [8.827, 6.153, 16.93], [7.398, 0.688, 17.099], [4.692, 7.494, 13.874], [3.34, 3.893, 18.739], [7.63, 0.285, 20.234], [2.44, 3.865, 22.309], [2.49, 5.617, 24.263], [2.487, 2.12, 24.271], [9.107, 5.611, 22.796], [0.891, 0.516, 19.053], [4.158, 8.594, 16.626], [1.172, 8.928, 20.439], [9.103, 9.114, 22.8], [6.438, 0.357, 23.9], [1.662, 8.137, 18.123], [5.296, 5.611, 24.319], [3.857, 5.614, 22.791], [8.332, 4.694, 18.158], [-0.281, 3.862, 22.511], [6.431, 9.327, 17.335], [2.699, 0.546, 14.617], [1.194, 3.865, 23.898], [3.852, 9.115, 22.798], [5.292, 9.11, 24.326], [2.44, 0.371, 22.316], [5.571, 5.241, 15.324], [8.126, 9.964, 15.535], [2.31, 8.333, 16.296], [9.673, 7.787, 15.6], [5.091, 4.844, 17.059], [9.085, 7.543, 18.48], [-0.039, 9.946, 16.915], [3.02, 2.042, 16.847], [8.795, 3.464, 14.578], [3.698, 0.18, 18.637], [0.541, 6.202, 14.097], [6.138, 8.616, 15.254], [8.833, 3.551, 9.851], [4.124, 1.802, 15.316], [0.537, 2.341, 14.817], [3.662, 5.588, 20.715], [0.358, 1.963, 17.372], [6.982, 7.552, 12.791], [8.697, 2.057, 16.517], [9.25, 7.144, 11.45], [0.888, 5.05, 12.257], [1.075, 0.984, 13.677]]}, "notes_on_the_results": {"known_limit": "Where our DFT code holds a lanthanide's 4f shell in the core, it uses pslibrary's PAW files with an added f projector. That projector was set by agreement with VASP, so a repeat in VASP isn't wholly independent. "}, "run_times": ["melt and quench of 2 cells with the learned potential PET-MAD, 64 runs (166 atoms): 2,149 to 7,914 s each on 4 vCPUs (AMD EPYC, Intel Xeon).", "r²SCAN relaxation in our DFT code, 128 runs (166 atoms): 129 to 959 s each on 16 vCPUs (AMD EPYC, Intel Xeon).", "HSE06 single point in our DFT code, 4 runs (166 atoms): 522 to 1,186 s each on 16 vCPUs (AMD EPYC, Intel Xeon)."]}